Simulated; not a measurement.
{"formula": "C10H9NO6", "space_group": "P-1", "property": "relaxed structure and formation energy", "method": {"name": "r²SCAN+rVV10", "program": "dft", "known_error": "On molecular and organic crystals with hydrogen in our tests, none with a Hubbard U, it put 14 formation energies 0.1 eV per atom below their measured enthalpies, and made volumes 5% too small, on average. Its competing phases and elements may have used any of our builds. Put on one zero, their energies agreed within 0.13 meV per atom in nine of ten, but about one magnetic run in fifty ended in another state."}, "notes": ["The hull is built from a list of measured and predicted phases of these elements, in the same method. Most of those were relaxed by a learned potential and then loosely by DFT, which in a few left the potential's cell as it was.", "The formation energy leaves out zero-point energy, which matters with so much hydrogen.", "The cohesive energy is relative to free atoms, and not to free molecules.", "An organic compound can lie far above the hull and still keep, since its bonds change only over high barriers.", "The groups are judged by their atoms' distances, and leave out bonds to metals.", "A label such as C1 counts that element's sites, in the structure's order.", "The formation energy is relative to graphite, H₂ molecules, O₂ molecules and N₂ molecules.", "Our list of phases has no other structure of this formula, so none was compared.", "In a crystal of molecules, the gap in r²SCAN+rVV10 was typically 35 to 45% narrower than by G₀W₀ in our tests."], "values": {"formation_energy_eV_per_atom": -0.349, "energy_above_hull_meV_per_atom": 348, "cohesive_energy_eV_per_atom": 4.97, "band_gap_eV": 3.19, "gap_is_direct": false, "least_direct_gap_eV": 3.22, "density_g_per_cm3": 1.67, "volume_Å3_per_atom": 9.15, "magnetic_order": "none", "covalent_groups_of_non_metals_per_formula_unit": {"C10H9NO6": 1}, "dimensions_of_bonding": 0, "is_polar": false, "nearest_neighbours_Å": {"C–H": 1.08, "C–O": 1.21, "O–N": 1.22, "C–C": 1.39}, "neighbours": {"C1": "2 C at 1.39 Å and 1 N at 1.47 Å", "C2, C4 and C5": "1 H at 1.08 Å and 2 C at 1.39 Å (C–C–C 118 to 120°)", "C3 and C6": "3 C at 1.39 to 1.49 Å", "C7 and C8": "2 O at 1.21 to 1.34 Å (124° apart) and 1 C at 1.49 Å", "C9 and C10": "3 H at 1.09 Å and 1 O at 1.44 to 1.45 Å", "H1, H2, H3, H4, H5, H6, H7, H8 and H9": "1 C at 1.08 to 1.09 Å", "O1 and O2": "1 N at 1.22 Å", "O3 and O4": "2 C at 1.34 to 1.45 Å (115° apart)", "O5 and O6": "1 C at 1.21 Å", "N": "2 O at 1.22 Å (124° apart) and 1 C at 1.47 Å"}, "lowest_mixture_of_other_formulas": [{"formula": "NH4HCO3", "space_group": "Pccn", "share_of_atoms": 0.385, "formation_energy_eV_per_atom": -0.965, "structure_is_from": "the Materials Project"}, {"formula": "C", "share_of_atoms": 0.327}, {"formula": "H2O", "space_group": "R-3", "share_of_atoms": 0.231, "formation_energy_eV_per_atom": -1.067, "structure_is_from": "the Materials Project"}, {"formula": "CO2", "space_group": "Pa-3", "share_of_atoms": 0.058, "formation_energy_eV_per_atom": -1.384, "structure_is_from": "the Materials Project"}], "energy_above_that_mixture_meV_per_atom": 348}, "structure": {"cell": {"a": 3.791, "b": 10.538, "c": 12.533, "alpha": 106.95, "beta": 95.31, "gamma": 92.22}, "sites": [["C", "2i", 0.0007, 0.0602, 0.2658], ["C", "2i", 0.0112, 0.2125, 0.7989], ["C", "2i", 0.1147, 0.8575, 0.1321], ["C", "2i", 0.1316, 0.0067, 0.6646], ["C", "2i", 0.1242, 0.9959, 0.1646], ["C", "2i", 0.135, 0.1449, 0.6978], ["C", "2i", 0.2441, 0.7894, 0.0229], ["C", "2i", 0.2827, 0.2161, 0.6236], ["C", "2i", 0.3489, 0.5836, 0.8967], ["C", "2i", 0.4245, 0.4242, 0.5986], ["H", "2i", 0.0126, 0.3197, 0.8239], ["H", "2i", 0.1328, 0.5714, 0.83], ["H", "2i", 0.2322, 0.9534, 0.5871], ["H", "2i", 0.2265, 0.0511, 0.1123], ["H", "2i", 0.2733, 0.3954, 0.5159], ["H", "2i", 0.4185, 0.488, 0.9057], ["H", "2i", 0.2981, 0.5948, 0.4102], ["H", "2i", 0.3963, 0.5278, 0.6431], ["H", "2i", 0.4247, 0.3629, 0.1216], ["O", "2i", 0.1562, 0.7403, 0.6206], ["O", "2i", 0.1773, 0.2651, 0.2494], ["O", "2i", 0.2335, 0.6567, 0.0025], ["O", "2i", 0.284, 0.3485, 0.6664], ["O", "2i", 0.3489, 0.8465, 0.9598], ["O", "2i", 0.3943, 0.1612, 0.5356], ["N", "2i", 0.0077, 0.2057, 0.3007]], "relaxed_in": "r²SCAN+rVV10", "before_relaxation": {"source": "a measured one from the Crystallography Open Database", "space_group": "P-1", "cell": {"a": 4.013, "b": 10.66, "c": 12.643, "alpha": 106.11, "beta": 93.74, "gamma": 91.46}, "sites": [["C", "2i", 0.009, 0.0598, 0.2663], ["C", "2i", 0.0129, 0.2058, 0.7978], ["C", "2i", 0.1236, 0.8612, 0.1351], ["C", "2i", 0.1297, 0.0053, 0.6659], ["C", "2i", 0.1352, 0.9972, 0.1687], ["C", "2i", 0.1361, 0.1412, 0.6987], ["C", "2i", 0.2532, 0.7943, 0.0284], ["C", "2i", 0.2892, 0.2117, 0.6265], ["C", "2i", 0.3443, 0.5907, 0.9027], ["C", "2i", 0.4309, 0.4176, 0.6039], ["H", "2i", 0.0219, 0.2967, 0.8198], ["H", "2i", 0.2126, 0.6094, 0.8431], ["H", "2i", 0.2161, 0.9599, 0.6004], ["H", "2i", 0.2276, 0.0447, 0.1254], ["H", "2i", 0.3094, 0.3984, 0.5329], ["H", "2i", 0.3215, 0.499, 0.8965], ["H", "2i", 0.339, 0.6022, 0.4054], ["H", "2i", 0.4167, 0.5086, 0.6417], ["H", "2i", 0.4252, 0.3855, 0.1008], ["O", "2i", 0.1317, 0.7407, 0.6217], ["O", "2i", 0.184, 0.2614, 0.2524], ["O", "2i", 0.2307, 0.6642, 0.0059], ["O", "2i", 0.2897, 0.3399, 0.6678], ["O", "2i", 0.3638, 0.8487, 0.9668], ["O", "2i", 0.3982, 0.1574, 0.5405], ["N", "2i", 0.0209, 0.204, 0.3012]]}}, "measured": ["Measured at an unlisted temperature: a = 4.013 Å, b = 10.660 Å, c = 12.643 Å, α = 106.11°, β = 93.74° and γ = 91.46° (Xie et al., Acta Crystallographica E, 2008; COD 2219302). The relaxed volume is 8.2% smaller. In the measured cell, the relaxed fractional coordinates put every atom but H within 0.12 Å of its measured place, and every H within 0.50 Å. A measured place of H is often rough, above all where it was found with X-rays, which hardly see H and put it too near the atom that it is bonded to. One N atom's 2 nearest O in the measured crystal lie at a mean of 1.20 Å, and in the relaxed one the same atoms lie at a mean of 1.22 Å. Either the calculation or the measurement may be at fault, since published coordinates are often much less sure than the cell."], "notes_on_the_results": {"notes": ["DFT reaches this structure both by itself and after a learned potential has taken the relaxation's first steps. No distortion of lower symmetry was looked for, except any that an order of spins or orbitals brings, so the crystal may be unstable against one.", "Its volume ends 8% smaller than in the measured structure from which it began. The calculation leaves out thermal and zero-point expansion.", "The strongest bonds, judged by their lengths, form separate C₁₀H₉O₆N groups, and the shortest contact between those is H–H at 2.24 Å. Between atoms other than H it is O–O at 2.89 Å.", "No moments survive from a start with parallel spins.", "The band gap is indirect, from a point near k = (0.28, −0.37, 0.53) to the zone-boundary point k = (0.5, 0, 0). The least direct gap lies at a point near k = (0.42, 0.45, −0.31). Here k is in the reciprocal axes of the conventional cell."]}, "run_times": {"relaxation_and_ground_state": ["The learned potential PET-MAD, first guess at the structure, which DFT may not use (52 atoms): 53 s on 4 vCPUs (AMD EPYC).", "r²SCAN+rVV10 single point, 2 runs (52 atoms, 20 k-points, spin-polarised): 11 to 14 s each on 16 vCPUs (AMD EPYC).", "r²SCAN+rVV10 relaxation, 5 runs (52 atoms): from 7 s (20 k-points, 2 steps) to 38 s (20 k-points, 19 steps) on 16 vCPUs (AMD EPYC), summing to 1.7 min.", "r²SCAN+rVV10 single point with band energies, 3 runs (52 atoms, 20 k-points): from 11 s (bands at 30 k-points) to 30 s (bands at 114 k-points) on 16 vCPUs (AMD EPYC), summing to 57 s.", "Together these used 52 vCPU-minutes."]}}